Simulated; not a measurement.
{"formula": "Ti2RhPt9", "space_group": "P4/mmm", "property": "orbital make-up of the electronic states", "method": {"name": "r²SCAN, with Löwdin's projections of the states", "program": "our DFT code", "known_error": "In our tests on 61 crystals, our DFT code and VASP agreed within 0.05 eV on a centre and 1 point on a share nine times in ten, but another choice of orbitals often changes a share by 10 to 60% of itself, and typically moves a centre by 0.1 eV, or by 0.3 for an early metal's d and 0.7 for a metal's p."}, "notes": ["Our DFT code projects the states on free atoms' orbitals, made orthogonal by Löwdin's method, and our own script averages over energy, so counts and shares are approximate.", "A shell's centre is the mean energy of the middle 80% of its filled states, over all its element's atoms, and its marks are the means around their 10% and 90% points. Its count includes its share of the bonds, so a formally empty shell has one too.", "Energies are from the Fermi level, and states are counted down to −12 eV, or −17 for Ti 3d. A shell may have gaps between its marks, so its centre is a mean and needn't be a level. Weight in a distant band can pull a mark far out, and the centre too.", "Densities of states are of both spins, and are converged to about 5%, except beside narrow peaks and in dips. Those at the Fermi level are averaged over about 0.1 eV, so beside a steep edge they take in its tail.", "The rest of the states lies in shells that aren't named, such as most elements' outer s, or in no orbital, as between the atoms. Most metals' empty p shells aren't projected on, so their neighbours' counts and shares take in part of that weight.", "These states are calculated without spin–orbit coupling, which would split Pt 5d.", "The remaining notes are on the crystal's structure and ground state.", "The magnetic orders were compared without spin–orbit coupling, which is strong on Rh, and can change which is lowest."], "caution": "The crystal's structure or ground state is in some doubt; see the notes after the results.", "values": {"filled_shells": {"Ti 3d": {"electrons_per_atom": 2.7, "centre_eV": -3.12, "lower_mark_eV": -6.2, "upper_mark_eV": -0.6}, "Rh 4d": {"electrons_per_atom": 8.3, "centre_eV": -2.18, "lower_mark_eV": -5.4, "upper_mark_eV": -0.3}, "Pt 5d": {"electrons_per_atom": 8.9, "centre_eV": -3.8, "lower_mark_eV": -6.2, "upper_mark_eV": -1.2}}, "states_at_the_fermi_level_per_eV_per_atom": 0.9, "mean_states_per_eV_per_atom_in_ranges_from_the_fermi_level": {"−1.5 to 0 eV": 0.89, "−0.3 to 0 eV": 1.04, "0 to 0.3 eV": 0.71, "0 to 1.5 eV": 0.91}, "shares_at_the_fermi_level_percent": {"Pt 5d": 64, "Rh 4d": 21, "Ti 3d": 9, "the rest": 7}, "states_at_the_fermi_level_per_eV_per_atom_of_its_element": {"Ti 3d": 0.48, "Rh 4d": 2.23, "Pt 5d": 0.77}}, "structure": {"cell": {"a": 3.916, "c": 11.755}, "sites": [["Ti", "2g", 0, 0, 0.3282], ["Rh", "1a", 0, 0, 0], ["Pt", "1c", 0.5, 0.5, 0], ["Pt", "2e", 0, 0.5, 0.5], ["Pt", "2h", 0.5, 0.5, 0.3352], ["Pt", "4i", 0, 0.5, 0.1712]], "relaxed_in": "r²SCAN", "starting_structure": "a calculated one from the Alexandria database"}, "ground_state": {"method": "r²SCAN", "program": "our DFT code", "energy_above_hull_meV_per_atom": 31, "magnetic_order": "antiferromagnetic"}, "notes_on_the_results": {"notes": ["Within 1.5 eV of the Fermi level the density of states, per eV and atom and averaged over about 0.1 eV, is highest (1.60) at +1.10 eV. Within 1.5 eV of the Fermi level it is lowest (0.25) at +0.60 eV.", "The remaining notes are on the crystal's structure and ground state.", "Only some starts reach its moments, and DFT often gives such a metal moments that the real one lacks, so this one's may not be real.", "Spin–orbit coupling takes the ground state's largest spin moment from 0.76 to 0.49 μB."]}, "run_times": {"this_property": ["Our DFT code, r²SCAN single point with density of states, 2 runs (24 atoms, 918-point k-mesh for the density of states, spin-polarised): 1.8 min (135 k-points) and 5.7 min (490 k-points) on 16 vCPUs."]}}